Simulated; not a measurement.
{"formula": "Hf2GaGe3", "space_group": "Amm2", "property": "optical response and colour of a metal", "method": {"name": "r²SCAN", "program": "dft", "known_error": "In our tests on 21 metals, its reflectance near 633 nm missed the measured one by 4 percentage points in the median, but by 19 to 28 in copper, TiN and AuAl₂, and in an earlier test by 38 in VN."}, "notes": ["The spectrum is that of independent particles, without local fields or spin–orbit coupling. The free electrons' damping isn't calculated, but taken as 0.1 eV. The transitions between bands are smeared by 0.1 eV, and their lifetimes, which would smooth peaks and dips, are left out.", "A reflectance is a flat surface's at normal incidence, and the colour is that of its mirror reflection in daylight. They and ε are means over polarisations. The film is free-standing and has that mean ε, and the sunlight is AM1.5G. The sphere is far smaller than the wavelength, and a value for a range is a mean over photon energy.", "The lowest plasmon is taken as the first energy at which ε₁ rises through zero with an ε₂ under 2, or under 5 if that zero is sharp. The strongest peak of energy loss can lie far higher. Over 8 eV ε₁ often grazes zero, so the plasmon can be many eV wide, and another zero could have counted. Its energy hasn't been tested against measurement."], "structure": {"cell": {"a": 3.756, "b": 3.786, "c": 14.878}, "sites": [["Hf", "2a", 0, 0, 0], ["Hf", "2b", 0.5, 0, 0.2046], ["Ga", "2a", 0, 0, 0.3519], ["Ge", "2a", 0, 0, 0.6639], ["Ge", "2b", 0.5, 0, 0.5394], ["Ge", "2b", 0.5, 0, 0.8526]], "relaxed_in": "r²SCAN", "starting_structure": "a guess, made by putting other elements into another crystal's structure, and relaxing or resizing it with learned potentials"}, "values": {"unscreened_plasma_energy_of_free_electrons_eV": 4.21, "least_unscreened_plasma_energy_over_polarisations_eV": 3.2, "polarisation_of_plasmon_and_onset": "along b", "lowest_plasmon_eV": 18.19, "interband_onset_eV": null, "reflectance_percent": {"450 nm": 54, "550 nm": 55, "633 nm": 53, "650 nm": 52}, "permittivity_at_633_nm": {"ε1": 9.9, "ε2": 24}, "interband_ε2": {"0.5 eV": 46, "0.75 eV": 31, "1 eV": 25, "1.25 eV": 24, "1.5 eV": 29, "2 eV": 25, "3 eV": 23, "5 eV": 13}, "colour_CIELAB": {"L*": 79, "a*": -1, "b*": 1, "C*": 1}, "sunlight_absorbed_by_an_opaque_piece_percent": 44, "daylight_through_a_10_nm_film_percent": 17, "width_of_hyperbolic_range_eV": 0.0, "absorption_of_a_small_sphere_in_water_um2_per_um3": {"400 to 700 nm": 9.6, "700 to 1350 nm": 4.5}, "mean_interband_ε2_from_800_to_2500_nm": 29}, "ground_state": {"method": "r²SCAN", "program": "dft", "energy_above_hull_meV_per_atom": 0, "magnetic_order": "none"}, "notes_on_the_results": {"notes": ["The free electrons' plasma energy is 4.21 eV (3.8 along a, 5.3 along b and 3.2 along c). The plasmon is given for light polarised along b, where the crystal conducts best. That polarisation's ε₁ first rises through zero at 1.16 eV, but with an ε₂ of 17 that is too damped to count as a plasmon. The lowest zero that is sharp, or has little loss, is the plasmon at 18.19 eV.", "For light polarised along b, the ε₂ of the transitions between bands is already over 1 at 0.3 eV, the lowest energy that is looked at, so no onset is given. A clear window, in which it stays under 1 just above the plasmon, is looked for only where the plasmon lies under 5 eV.", "At 633 nm, depending on the polarisation, it reflects 54% along a, 50% along b and 54% along c, a contrast of 4 points.", "The absorption of a small sphere of it in water has no strong, clear peak between 0.5 and 5 eV, but rises to 42 μm² per μm³ by 5 eV. The sphere's plasmon needs ε₁ near −3.5 and a small ε₂.", "From 2.93 eV to 3.98 eV, ε₁ is negative for one polarisation and positive for another, and that is the widest of several such stretches. But to count as hyperbolic it has to be larger in size than ε₂ in both, and no such range is 0.05 eV wide. Within that stretch it comes nearest at 3.16 eV, where ε is 3.1 + 24i along a, 0.59 + 19i along b and −3.1 + 24i along c."]}, "run_times": {"this_property": ["r²SCAN single point with independent-particle optics (6 atoms, 512 k-points, 42 empty bands, k·p interpolation between the k-points): 29 min on 4 vCPUs (AMD EPYC)."]}}